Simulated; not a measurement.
{"series": "Guests making the same hops into vacancies of amorphous Ru₃₇Ta₃₇N₂₆, in which only the guest changes", "guest": "Zr", "host": "amorphous Ru₃₇Ta₃₇N₂₆", "what": "One Zr atom on a site of Ru or Ta, hopping into a vacancy of that site's element beside it. A real glass needn't diffuse by vacancies, which can close up, above all when it's warm.", "method": "Plane-wave PAW DFT in our DFT code, in neutral cells at the host's own lattice, with a Gaussian smearing of 0.1 eV and no vibrational terms. r²SCAN relaxed the atoms to about 0.025 eV/Å, and ran climbing-image elastic bands to 0.06, at the one k-point (¼, ¼, ¼) and without the program's default test that a top has only one unstable direction. Its energies are single points with a search for lower electronic states, on a shifted 2×2×2 mesh, with a smooth cutoff centred on 510 eV, and are extrapolated to no smearing. PBEsol and RPBE have the same structures, scaled to the host's volume in that functional, with no relaxation or search of their own, so a very low barrier can come out negative. They start from r²SCAN's state, or for a foreign guest from V to Ni afresh, with a moment on it.", "search": "The learned potential PET-MAD-S 1.6 tried 24 random vacancies, each with up to three of its nearest like atoms. 21 stayed open at both ends of a hop with a barrier, and each took its easiest such hop. r²SCAN ran 12 of them for the host's own atom, and these are among those that it confirmed. So they aren't a fair sample of all its sites, and probably favour that atom over a guest. A guest starts from that atom's band. The potential also relaxed three bowed paths for it, and r²SCAN ran the lowest that went another way, if that was about as low. Other neighbours' hops, and the vacancy's way back round the guest, weren't tried.", "definitions": "The substitution energy is that of exchanging a host atom for the guest, with both elements as reservoirs. It and the binding count from any lower state to which the host relaxed once its atom was put back (host_settled_by_eV). A vacancy's formation energy is against its own element too. The binding is positive where the guest makes the vacancy cheaper to form. The barrier is the path's top over its start. The activation over the host's own atom is the guest's barrier, less that atom's on the same hop and less the binding. An element's reference is its crystal, relaxed in each functional: hexagonal close-packed Zr; hexagonal close-packed Ru; body-centred cubic Ta. A rate is (kT/h) exp(−barrier/kT), with that prefactor assumed, for a guest that is already at the start. It ignores the hop back, and so is no rate of diffusion. Neighbours lie within 0.45 Å of the sum of the two covalent radii. Charges and volumes are Bader's, and are null where the program warned of unstable basins at or beside the guest, and for Be, whose charges proved erratic. Moments are Hirshfeld's, and in a host that is otherwise no magnet a small one on the cell alone may be an artefact. atoms_near lists those within 3.6 Å of the guest, by their x, y and z from it in Å. band is at the one k-point, and gives each image's distance of the guest from its start in Å, and its energy in eV. Of the other bands, an unfinished one was usually stopped as too high, so its top is no saddle, and one to no well ends under 0.05 eV below its top. band's_warnings are the program's own codes. estimated_change_at_a_relaxed_volume_eV comes from the pressures and the bulk modulus, and isn't included in any value.", "lab_check": "This sort of host hasn't been checked. In metallic glasses, changes between guests in the main method's mean activation over the host's own atom missed those in measured activation energies of diffusion by 105% of their size.", "known_errors": "Sites differ, and one guest's barriers in one host scatter by a median 60% of their mean. A missed path leaves a barrier too high. Twice as many bowed paths from another seed moved 48 barriers by a mean of 0.000 eV (0.0% of their mean size). Going from the one k-point to the mesh moved 1309 barriers of voids and vacancies by a mean of 0.05 eV (5% of their mean size), and a 3×3×3 mesh then moved 16 voids' barriers by a mean of 0.02 eV (1% of their mean size). VASP's r²SCAN, on the same structures, differed from 23 barriers by a mean of 0.005 eV (0.5% of their mean size). The test of a top's order left 13 voids' barriers unchanged, 12 of them in metallic glasses. Three more, in trial cells of nitrides, gave no comparison, as the repeat found a lower start. No larger cell was tried.", "the_host": {"cells": "3 periodic cells with no surface, chosen from four or five for a low energy and no strong Bragg peak, though so small a cell can be partly ordered or demixed. Learned potentials quenched them from the melt (NEP89, under 1 GPa, at about 40 and 100 K/ps), with springs to keep hot anions from pairing. The learned PET-MAD-S 1.6 annealed each briefly and kept whichever of 540 or more local disturbances, swaps of unlike atoms among them, lowered it, and r²SCAN relaxed it to about zero stress. Such a glass can still settle further, and a deposited film can be more porous, less pure or crystalline.", "atoms_in_a_cell": {"N": 28, "Ru": 40, "Ta": 40}, "in_r²SCAN_without_spin": {"density_g_cm3": 13.24, "one_cell's_rough_bulk_modulus_GPa": 230, "states_at_the_Fermi_level_per_eV_and_atom": 0.48, "mean_Bader_charges_e": {"N": -1.59, "Ru": -0.57, "Ta": 1.68}}}, "over_the_hops": {"on_Ru_sites": {"substitution_energy_eV": {"count": 2, "mean": {"r²SCAN": -0.31, "PBEsol": -0.42, "RPBE": -0.32}, "r²SCAN's_range": [-0.79, 0.17], "r²SCAN's_standard_error": 0.48, "methods'_agreement_beyond_0.05_eV": {"on_each_member's_sign": {"agree": 2, "disagree": 0}, "on_each_pair's_order": {"agree": 1, "disagree": 0}}}, "binding_to_the_vacancy_eV": {"count": 1, "mean": {"r²SCAN": -0.25, "PBEsol": -0.4, "RPBE": -0.28}, "methods'_agreement_beyond_0.05_eV": {"on_each_member's_sign": {"agree": 1, "disagree": 0}}}, "barrier_eV": null, "activation_over_the_host's_own_atom_eV": null}, "on_Ta_sites": {"substitution_energy_eV": {"count": 2, "mean": {"r²SCAN": -0.72, "PBEsol": -0.68, "RPBE": -0.67}, "r²SCAN's_range": [-0.79, -0.65], "r²SCAN's_standard_error": 0.07, "methods'_agreement_beyond_0.05_eV": {"on_each_member's_sign": {"agree": 2, "disagree": 0}, "on_each_pair's_order": {"agree": 1, "disagree": 0}}}, "binding_to_the_vacancy_eV": {"count": 2, "mean": {"r²SCAN": -0.13, "PBEsol": -0.09, "RPBE": -0.11}, "r²SCAN's_range": [-0.21, -0.04], "r²SCAN's_standard_error": 0.09, "methods'_agreement_beyond_0.05_eV": {"on_each_member's_sign": {"agree": 1, "disagree": 0, "too_close_to_tell": 1}, "on_each_pair's_order": {"agree": 1, "disagree": 0}}}, "barrier_eV": {"count": 2, "mean": {"r²SCAN": 1.09, "PBEsol": 1.25, "RPBE": 1.03}, "r²SCAN's_range": [1.05, 1.13], "r²SCAN's_standard_error": 0.04, "methods'_agreement_beyond_0.05_eV": {"on_each_member's_sign": {"agree": 2, "disagree": 0}, "on_each_pair's_order": {"agree": 1, "disagree": 0}}}, "activation_over_the_host's_own_atom_eV": {"count": 2, "mean": {"r²SCAN": -0.29, "PBEsol": -0.22, "RPBE": -0.36}, "r²SCAN's_range": [-0.37, -0.21], "r²SCAN's_standard_error": 0.08, "methods'_agreement_beyond_0.05_eV": {"on_each_member's_sign": {"agree": 2, "disagree": 0}, "on_each_pair's_order": {"agree": 0, "disagree": 1}}}}}, "hops": [{"hop": 1, "cell": 1, "between_sites_of": "Ru", "no_barrier": "From both sites the guest relaxed to within 1 Å of one place, so it makes no hop between them.", "no_binding": "The guest's places with and without the vacancy are 1.3 Å apart, so the difference between two sites might count as binding.", "doubts": ["At the start, the guest lies over 1 Å from its place in the hop of the host's own atom."], "substitution_energy_eV": {"r²SCAN": 0.17, "PBEsol": 0.13, "RPBE": 0.14}, "barrier_of_the_host's_own_atom_eV": {"r²SCAN": 0.83, "PBEsol": 0.74, "RPBE": 0.73}, "vacancy's_formation_energy_with_no_guest_eV": {"PBEsol": 1.61, "RPBE": 1.44}, "in_r²SCAN": {"with_no_vacancy": {"distance_from_the_site_Å": 0.2, "neighbours": {"Ru": {"count": 8, "shortest_Å": 2.57, "mean_Å": 2.89}, "Ta": {"count": 5, "shortest_Å": 2.79, "mean_Å": 2.96}}, "charge_e": 1.38, "volume_Å³": 12.8, "moment_μB": 0.0}, "at_the_start": {"neighbours": {"Ru": {"count": 7, "shortest_Å": 2.54, "mean_Å": 3.06}, "Ta": {"count": 7, "shortest_Å": 2.81, "mean_Å": 3.26}}, "charge_e": 1.45, "volume_Å³": 14.3, "moment_μB": 0.0, "atoms_near": "Ru -1.22 -2.22 -0.18; Ru -1.00 -0.67 2.37; Ta 1.65 2.27 0.02; Ru 2.31 -0.23 -1.78; Ta 0.04 1.09 -2.77; Ru 0.39 2.11 2.16; Ta -3.06 -0.21 0.72; Ta 0.66 -2.00 -2.43; Ru -2.17 1.80 -1.57; Ta -2.36 -0.76 -2.38; Ru 0.36 -2.89 1.95; Ta 2.49 -2.46 0.07; Ru -2.10 1.68 2.34"}}}, {"hop": 2, "cell": 1, "between_sites_of": "Ta", "barrier_eV": {"r²SCAN": 1.05, "PBEsol": 1.19, "RPBE": 1.0}, "end_over_start_eV": {"r²SCAN": 0.11, "PBEsol": -0.01, "RPBE": 0.21}, "substitution_energy_eV": {"r²SCAN": -0.79, "PBEsol": -0.77, "RPBE": -0.74}, "binding_to_the_vacancy_eV": {"r²SCAN": -0.21, "PBEsol": -0.15, "RPBE": -0.19}, "activation_over_the_host's_own_atom_eV": {"r²SCAN": -0.21, "PBEsol": -0.1, "RPBE": -0.39}, "barrier_of_the_host's_own_atom_eV": {"r²SCAN": 1.47, "PBEsol": 1.43, "RPBE": 1.57}, "vacancy's_formation_energy_with_no_guest_eV": {"r²SCAN": 2.0, "PBEsol": 2.26, "RPBE": 1.8}, "log10_of_the_hop's_rate_per_s": {"100 °C": {"r²SCAN": -1.3, "PBEsol": -3.1, "RPBE": -0.6, "spread": 2.5}, "400 °C": {"r²SCAN": 5.3, "PBEsol": 4.3, "RPBE": 5.7, "spread": 1.4}}, "in_r²SCAN": {"with_no_vacancy": {"distance_from_the_site_Å": 0.2, "neighbours": {"N": {"count": 4, "shortest_Å": 2.15, "mean_Å": 2.33}, "Ru": {"count": 5, "shortest_Å": 2.7, "mean_Å": 2.95}, "Ta": {"count": 7, "shortest_Å": 2.92, "mean_Å": 3.16}}, "charge_e": 1.83, "volume_Å³": 11.7, "moment_μB": 0.0}, "at_the_start": {"neighbours": {"N": {"count": 3, "shortest_Å": 2.11, "mean_Å": 2.28}, "Ru": {"count": 5, "shortest_Å": 2.69, "mean_Å": 2.88}, "Ta": {"count": 7, "shortest_Å": 2.94, "mean_Å": 3.24}}, "charge_e": 1.8, "volume_Å³": 11.9, "moment_μB": 0.0}, "at_the_top": {"neighbours": {"N": {"count": 2, "shortest_Å": 2.06, "mean_Å": 2.12}, "Ru": {"count": 5, "shortest_Å": 2.48, "mean_Å": 3.03}, "Ta": {"count": 6, "shortest_Å": 3.05, "mean_Å": 3.39}}, "charge_e": 1.89, "volume_Å³": 13.4, "moment_μB": 0.0, "atoms_near": "N -1.66 0.93 0.79; N -0.48 -1.83 1.09; Ru 1.06 2.06 -0.89; Ru 2.50 -0.90 -0.67; Ru 0.83 2.09 1.87; N -2.46 -0.98 -1.44; Ta 1.07 -2.85 0.24; Ta -1.45 2.85 -0.14; Ta -2.24 -2.32 0.16; Ru 1.88 0.37 -2.77; Ta -1.73 1.50 2.71; Ta 3.16 0.78 1.43"}, "moving_most_across_the_top": "the guest", "at_the_end": {"neighbours": {"N": {"count": 3, "shortest_Å": 2.25, "mean_Å": 2.32}, "Ru": {"count": 6, "shortest_Å": 2.49, "mean_Å": 2.97}, "Ta": {"count": 6, "shortest_Å": 3.04, "mean_Å": 3.27}}, "charge_e": 1.84, "volume_Å³": 12.5, "moment_μB": 0.0}, "jump_Å": 2.71, "neighbours_left_behind": 9, "other_atoms_that_moved_over_1_Å": [], "band": [[0.0, 0.0], [0.1, 0.35], [0.3, 0.44], [0.6, 0.19], [0.7, -0.03], [1.1, 0.4], [1.8], [2.4, 0.22], [2.5, -0.02], [2.6, 0.03], [2.7, 0.06]], "band's_warnings": ["neb_end_point"], "moved_with_spin": false, "rise_in_the_cell's_pressure_from_start_to_top_GPa": 0.23, "estimated_change_at_a_relaxed_volume_eV": {"barrier": 0.01}}}, {"hop": 3, "cell": 2, "between_sites_of": "Ta", "barrier_eV": {"r²SCAN": 1.13, "PBEsol": 1.3, "RPBE": 1.07}, "end_over_start_eV": {"r²SCAN": -0.19, "PBEsol": -0.16, "RPBE": -0.22}, "substitution_energy_eV": {"r²SCAN": -0.65, "PBEsol": -0.59, "RPBE": -0.6}, "binding_to_the_vacancy_eV": {"r²SCAN": -0.04, "PBEsol": -0.03, "RPBE": -0.03}, "activation_over_the_host's_own_atom_eV": {"r²SCAN": -0.37, "PBEsol": -0.35, "RPBE": -0.33}, "barrier_of_the_host's_own_atom_eV": {"r²SCAN": 1.54, "PBEsol": 1.68, "RPBE": 1.43}, "vacancy's_formation_energy_with_no_guest_eV": {"r²SCAN": 2.91, "PBEsol": 3.19, "RPBE": 2.65}, "log10_of_the_hop's_rate_per_s": {"100 °C": {"r²SCAN": -2.4, "PBEsol": -4.7, "RPBE": -1.5, "spread": 3.2}, "400 °C": {"r²SCAN": 4.7, "PBEsol": 3.4, "RPBE": 5.2, "spread": 1.8}}, "in_r²SCAN": {"with_no_vacancy": {"distance_from_the_site_Å": 0.1, "neighbours": {"N": {"count": 3, "shortest_Å": 2.13, "mean_Å": 2.16}, "Ru": {"count": 4, "shortest_Å": 2.61, "mean_Å": 2.96}, "Ta": {"count": 8, "shortest_Å": 3.05, "mean_Å": 3.42}}, "charge_e": 1.91, "volume_Å³": 12.9, "moment_μB": 0.0}, "at_the_start": {"neighbours": {"N": {"count": 3, "shortest_Å": 2.05, "mean_Å": 2.14}, "Ru": {"count": 5, "shortest_Å": 2.59, "mean_Å": 3.07}, "Ta": {"count": 7, "shortest_Å": 3.06, "mean_Å": 3.46}}, "charge_e": 1.97, "volume_Å³": 12.8, "moment_μB": 0.0, "atoms_near": "N -0.49 -1.87 0.70; N 2.06 -0.39 0.48; N 0.53 1.90 1.02; Ru 0.21 0.08 -2.58; Ru -2.28 0.45 -1.47; Ru -1.24 2.71 0.06; Ta 2.66 0.51 -1.42; Ta -2.46 -2.02 0.41; Ta 2.42 1.35 1.65; Ta -2.97 0.96 0.96; Ru -1.77 -1.92 -2.23; N -2.62 -0.76 2.12; Ru 1.08 2.64 -2.17"}, "at_the_top": {"neighbours": {"N": {"count": 2, "shortest_Å": 2.01, "mean_Å": 2.08}, "Ru": {"count": 4, "shortest_Å": 2.51, "mean_Å": 2.95}, "Ta": {"count": 6, "shortest_Å": 3.05, "mean_Å": 3.4}}, "charge_e": 1.96, "volume_Å³": 13.6, "moment_μB": 0.0, "atoms_near": "N -0.84 -1.18 1.39; N 1.97 0.44 0.76; Ru -0.05 1.08 -2.26; Ru -2.30 1.22 -0.88; Ta 2.36 1.60 -1.08; Ru -2.14 -1.08 -1.93; N 0.37 2.72 1.48; Ta -2.73 -1.30 0.76; N 1.58 -2.77 0.43; Ta -0.11 -2.96 1.42; Ta 3.06 -1.22 1.04; Ru 2.17 -0.37 -2.69"}, "moving_most_across_the_top": "the guest", "at_the_end": {"neighbours": {"N": {"count": 3, "shortest_Å": 2.13, "mean_Å": 2.29}, "Ru": {"count": 8, "shortest_Å": 2.73, "mean_Å": 3.1}, "Ta": {"count": 5, "shortest_Å": 3.04, "mean_Å": 3.32}}, "charge_e": 1.95, "volume_Å³": 12.8, "moment_μB": 0.0}, "jump_Å": 2.38, "neighbours_left_behind": 6, "other_atoms_that_moved_over_1_Å": [], "band": [[0.0, 0.0], [0.0, 0.05], [0.1, 0.07], [0.4, 0.54], [1.0, 1.04], [1.6, 0.6], [2.1, 0.05], [2.3, -0.08], [2.4, -0.27]], "moved_with_spin": false, "rise_in_the_cell's_pressure_from_start_to_top_GPa": 1.03, "estimated_change_at_a_relaxed_volume_eV": {"barrier": 0.0}}}, {"hop": 4, "cell": 3, "between_sites_of": "Ru", "no_barrier": "From both sites the guest relaxed to within 1 Å of one place, so it makes no hop between them.", "substitution_energy_eV": {"r²SCAN": -0.79, "PBEsol": -0.97, "RPBE": -0.77}, "binding_to_the_vacancy_eV": {"r²SCAN": -0.25, "PBEsol": -0.4, "RPBE": -0.28}, "barrier_of_the_host's_own_atom_eV": {"r²SCAN": 2.09, "PBEsol": 2.05, "RPBE": 1.98}, "vacancy's_formation_energy_with_no_guest_eV": {"r²SCAN": 0.49, "PBEsol": 0.74, "RPBE": 0.46}, "in_r²SCAN": {"with_no_vacancy": {"distance_from_the_site_Å": 0.5, "neighbours": {"N": {"count": 2, "shortest_Å": 2.27, "mean_Å": 2.27}, "Ru": {"count": 5, "shortest_Å": 2.72, "mean_Å": 3.01}, "Ta": {"count": 9, "shortest_Å": 2.95, "mean_Å": 3.19}}, "charge_e": 1.57, "volume_Å³": 13.1, "moment_μB": 0.0}, "at_the_start": {"neighbours": {"N": {"count": 3, "shortest_Å": 2.12, "mean_Å": 2.35}, "Ru": {"count": 3, "shortest_Å": 2.94, "mean_Å": 3.05}, "Ta": {"count": 9, "shortest_Å": 2.85, "mean_Å": 3.16}}, "charge_e": 1.62, "volume_Å³": 13.6, "moment_μB": 0.0, "atoms_near": "N -0.21 -1.99 -0.68; N 0.29 1.15 -1.85; N 1.84 -1.37 1.50; Ta -0.02 -1.09 2.63; Ta 0.63 2.77 -0.45; Ru -0.09 1.60 2.46; Ta -2.53 0.14 1.74; Ru -1.63 -1.48 -2.16; Ru -1.93 2.38 0.60; Ta 1.16 -1.89 -2.20; Ta -1.75 1.57 -2.07; Ta 0.84 -3.08 0.79; Ta 2.31 0.79 -2.22; Ta -2.04 -2.70 0.16; Ta 2.52 0.51 2.26; N 3.03 -1.07 -1.53; N -0.88 -2.87 1.93"}}}], "run_times": ["r²SCAN relaxations and elastic bands in our DFT code, for a hop into a vacancy, 4 runs (107 atoms): 36 to 71 s each on one H200.", "searches for lower electronic states, and single points in r²SCAN, PBEsol and RPBE, in our DFT code, 6 runs (107 to 108 atoms): 45 to 153 s each on one H200.", "a search for paths on the learned potential PET-MAD-S 1.6, 4 runs (107 atoms): 53 to 576 s each on 4 vCPUs (AMD EPYC).", "r²SCAN relaxations and elastic bands in our DFT code, for a hop into a vacancy, 4 runs (107 atoms): 24 to 73 s each on one H100.", "searches for lower electronic states, and single points in r²SCAN, PBEsol and RPBE, in our DFT code, 9 runs (107 to 108 atoms): 48 to 142 s each on one H100.", "r²SCAN relaxations in our DFT code, of a guest on the host's site, 4 runs (108 atoms): 279 to 921 s each on 8 vCPUs (AMD EPYC, Intel Xeon).", "r²SCAN relaxation of an element's crystal in our DFT code, 3 runs (1 to 2 atoms): 11 to 12 s each on 8 vCPUs (AMD EPYC).", "PBEsol relaxation of an element's crystal in our DFT code, 3 runs (1 to 2 atoms): 8 to 9 s each on 8 vCPUs (AMD EPYC).", "RPBE relaxation of an element's crystal in our DFT code, 3 runs (1 to 2 atoms): 8 to 9 s each on 8 vCPUs (AMD EPYC)."]}